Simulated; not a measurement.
{"formula": "YAu2Ga3", "space_group": "C2/m", "property": "relaxed structure and formation energy", "method": {"name": "r²SCAN", "program": "our DFT code", "known_error": "On alloys and other crystals with few anions or none in our tests, it missed measured formation enthalpies by 0.05 eV per atom and volumes by 1.5% on average. Its competing phases and elements may have used any of our builds. Put on one zero, their energies agreed within 0.13 meV per atom in nine of ten, but about one magnetic run in fifty ended in another state."}, "notes": ["A learned potential took the relaxation's first steps, and DFT finished it. No distortion of lower symmetry was looked for, except any that an order of spins or orbitals brings, so the crystal may be unstable against one.", "The values with spin–orbit coupling rest on a further run, with no atom moved. All the others leave it out. In our tests on six compounds, our DFT code and VASP differed by 0.01 eV per atom on average in the coupling's effect on the formation energy.", "The hull is built from a list of measured and predicted phases of these elements, in the same method. Most of those were relaxed by a learned potential and then loosely by DFT, which in a few left the potential's cell as it was.", "In our tests the cohesive energies of 22 transition metals missed by 0.4 eV per atom on average, and a compound carries its elements' errors in proportion.", "The states at the Fermi level are averaged over about 0.1 eV.", "A label such as Au1 counts that element's sites, in the structure's order.", "The formation energy is relative to hcp Y (ferromagnetic in r²SCAN, unlike the real metal; the moments lower that metal by about 40 meV per Y atom), fcc Au and α-Ga.", "Our list of phases has no other structure of this formula, so none was compared."], "values": {"formation_energy_eV_per_atom": -0.547, "energy_above_hull_meV_per_atom": 40, "cohesive_energy_eV_per_atom": 3.79, "band_gap_eV": 0.0, "states_at_fermi_level_per_eV_per_atom": 0.35, "unenhanced_sommerfeld_coefficient_mJ_per_K2_per_mol_of_atoms": 0.82, "density_g_per_cm3": 10.0, "volume_Å3_per_atom": 19.16, "magnetic_order": "none", "formation_energy_with_spin_orbit_eV_per_atom": -0.571, "band_gap_with_spin_orbit_eV": 0.0, "states_at_fermi_level_with_spin_orbit_per_eV_per_atom": 0.34, "dimensions_of_bonding": 3, "is_polar": false, "nearest_neighbours_Å": {"Ga–Ga": 2.4, "Au–Ga": 2.59, "Y–Ga": 3.04}, "neighbours": {"Y": "8 Ga at 3.04 to 3.56 Å, 7 Au at 3.09 to 3.65 Å and 1 Y at 3.76 Å", "Au1": "7 Ga at 2.63 to 2.77 Å and 2 Y at 3.14 Å", "Au2": "4 Ga (2 at 2.59 and 2 at 2.66 Å), 1 Au at 2.80 Å and 4 Y (2 at 3.09 and 2 at 3.26 Å)", "Ga1": "3 Ga (1 at 2.40 and 2 at 2.91 Å), 3 Au (2 at 2.59 and 1 at 2.71 Å) and 2 Y at 3.10 and 3.56 Å [2 more Ga at 3.54 Å]", "Ga2": "4 Au (2 at 2.66 and 2 at 2.73 Å), 5 Ga (1 at 2.84, 2 at 2.91 and 2 at 3.15 Å) and 3 Y (2 at 3.22 and 1 at 3.40 Å) [distorted cuboctahedron]", "Ga3": "4 Au (2 at 2.63, 1 at 2.66 and 1 at 2.77 Å), 1 Ga at 2.84 Å and 3 Y (2 at 3.04 and 1 at 3.33 Å)"}, "lowest_mixture_of_other_formulas": [{"formula": "Y2Au3Ga5", "space_group": "Ibam", "share_of_atoms": 0.556, "formation_energy_eV_per_atom": -0.657, "structure_is_from": "OQMD"}, {"formula": "YAu2Ga2", "space_group": "P4/nmm", "share_of_atoms": 0.278, "formation_energy_eV_per_atom": -0.667, "structure_is_from": "OQMD"}, {"formula": "AuGa2", "space_group": "Fm-3m", "share_of_atoms": 0.167, "formation_energy_eV_per_atom": -0.225, "structure_is_from": "the Materials Project"}], "energy_above_that_mixture_meV_per_atom": 40}, "structure": {"cell": {"a": 16.445, "b": 4.29, "c": 7.192, "beta": 115.03}, "sites": [["Y", "4i", 0.1253, 0, 0.154], ["Au", "4i", 0.2208, 0, 0.7135], ["Au", "4i", 0.4978, 0, 0.1927], ["Ga", "4i", 0.0501, 0, 0.679], ["Ga", "4i", 0.3244, 0, 0.1153], ["Ga", "4i", 0.3343, 0, 0.5185]], "relaxed_in": "r²SCAN", "before_relaxation": {"source": "a calculated one from the Alexandria database", "space_group": "C2/m", "cell": {"a": 16.348, "b": 4.325, "c": 7.654, "beta": 117.82}, "sites": [["Y", "4i", 0.1268, 0, 0.1563], ["Au", "4i", 0.2163, 0, 0.7014], ["Au", "4i", 0.4916, 0, 0.1728], ["Ga", "4i", 0.0397, 0, 0.6797], ["Ga", "4i", 0.3177, 0, 0.1081], ["Ga", "4i", 0.3389, 0, 0.5242]]}}, "notes_on_the_results": {"notes": ["No lower state came from starting with parallel or opposed spins."]}, "run_times": {"relaxation_and_ground_state": ["The learned potential PET-MAD, first guess at the structure, which DFT may not use (12 atoms): 14 s on 4 vCPUs (AMD EPYC).", "Our DFT code, r²SCAN single point, 4 runs (12 atoms): from 16 s (135 k-points, light settings) to 27 s (200 k-points, light settings) on 4 vCPUs (AMD EPYC), summing to 88 s.", "Our DFT code, r²SCAN single point, 10 runs: from 9 s (12 atoms, 135 k-points, spin-polarised, light settings) to 59 s (24 atoms, 120 k-points, spin-polarised, light settings) on 16 vCPUs (AMD EPYC), summing to 3.4 min.", "Our DFT code, r²SCAN relaxation, 2 runs (12 atoms): 20 s (200 k-points, 6 steps) and 24 s (384 k-points, 5 steps) on 16 vCPUs (AMD EPYC).", "Our DFT code, r²SCAN single point with band energies (12 atoms, 192 k-points, bands at 282 k-points): 19 s on 16 vCPUs (AMD EPYC).", "Our DFT code, r²SCAN single point with density of states (12 atoms, 80 k-points, 640-point k-mesh for the density of states): 12 s on 16 vCPUs (AMD EPYC).", "Our DFT code, r²SCAN+SOC single point with density of states (12 atoms, 80 k-points, 640-point k-mesh for the density of states): 57 s on 16 vCPUs (AMD EPYC).", "Together these used 97 vCPU-minutes."]}}